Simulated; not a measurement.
{"formula": "LiMg6ScO8", "space_group": "P4/mmm", "property": "orbital make-up of the electronic states", "method": {"name": "r²SCAN, with Löwdin's projections of the states", "program": "our DFT code", "known_error": "In our tests on 61 crystals, our DFT code and VASP agreed within 0.05 eV on a centre and 1 point on a share nine times in ten, but another choice of orbitals often changes a share by 10 to 60% of itself, and typically moves a centre by 0.1 eV, or by 0.3 for an early metal's d and 0.7 for a metal's p."}, "notes": ["Our DFT code projects the states on free atoms' orbitals, made orthogonal by Löwdin's method, and our own script averages over energy, so counts and shares are approximate.", "A shell's centre is the mean energy of the middle 80% of its filled states, over all its element's atoms, and its marks are the means around their 10% and 90% points. Its count includes its share of the bonds, so a formally empty shell has one too.", "What a shell has below the lowest energy that is counted, as in the 2s bands of N, O and F, is left out, so its count can be short.", "Energies are from the valence-band top, and states are counted down to −12 eV. A shell may have gaps between its marks, so its centre is a mean and needn't be a level. Weight in a distant band can pull a mark far out, and the centre too.", "The shares of the highest filled and the lowest empty state are means over any states that are degenerate with them. Those within 0.3 eV can differ, since a flatter band nearby can outweigh that state.", "The rest of the states lies in shells that aren't named, such as most elements' outer s, or in no orbital, as between the atoms. Most metals' empty p shells aren't projected on, so their neighbours' counts and shares take in part of that weight.", "The d shell of Sc is wide enough to take in part of the neighbours' states, so its weight in the filled states can be too high.", "The remaining notes are on the crystal's structure and ground state.", "The gap in r²SCAN is typically 20 to 30% too narrow, by our tests."], "structure": {"cell": {"a": 4.202, "c": 8.53}, "sites": [["Li", "1a", 0, 0, 0], ["Mg", "1b", 0, 0, 0.5], ["Mg", "1d", 0.5, 0.5, 0.5], ["Mg", "4i", 0, 0.5, 0.252], ["Sc", "1c", 0.5, 0.5, 0], ["O", "2e", 0, 0.5, 0.5], ["O", "2f", 0, 0.5, 0], ["O", "2g", 0, 0, 0.2583], ["O", "2h", 0.5, 0.5, 0.2488]], "relaxed_in": "r²SCAN", "starting_structure": "a calculated one, made by putting other elements into a structure from the Materials Project or the Crystallography Open Database and relaxing it with the learned potential PET-OMat"}, "values": {"filled_shells": {"Sc 3d": {"electrons_per_atom": 1.3, "centre_eV": -2.79, "lower_mark_eV": -4.2, "upper_mark_eV": -1.4}, "O 2p": {"electrons_per_atom": 5.4, "centre_eV": -1.95, "lower_mark_eV": -3.9, "upper_mark_eV": -0.5}}, "shares_within_0.3_eV_of_the_valence_band_top_percent": {"O 2p": 98, "the rest": 2}, "shares_within_0.3_eV_of_the_conduction_band_bottom_percent": {"Sc 3d": 93, "O 2p": 4, "the rest": 3}, "shares_of_the_highest_filled_state_percent": {"O 2p": 99, "the rest": 1}, "shares_of_the_lowest_empty_state_percent": {"Sc 3d": 98, "the rest": 2}}, "ground_state": {"method": "r²SCAN", "program": "our DFT code", "energy_above_hull_meV_per_atom": 23, "magnetic_order": "none"}, "run_times": {"this_property": ["Our DFT code, r²SCAN single point with density of states (16 atoms, 108 k-points, 1,183-point k-mesh for the density of states): 9 s on 16 vCPUs (Intel Xeon)."]}}